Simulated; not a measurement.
{"formula": "As2O5", "space_group": "P2_12_12_1", "property": "self-trapping of a carrier as a small polaron", "of": {"carrier": "electron"}, "method": {"name": "r²SCAN supercell at one k-point, searched from several distortions in PBEsol, with the carrier's self-interaction avoided by taking its energy from an orbital of the distorted, neutral cell and its forces from a run with a twentieth of it, and corrected for the cell's size", "program": "VASP 6.6.1, with our DFT code for the permittivities, and pydefect 0.10.1 for the correction", "known_error": "In 34 cases in oxides and halides, of which only three were free holes, it agreed with measurement on whether a carrier traps itself."}, "notes": ["A starting distortion around a single atom was calculated for As, and for no other element.", "Only a few of the crystal's bonds and sites were distorted, so a trap elsewhere isn't ruled out.", "The remaining notes are on the crystal's structure and ground state.", "The gap in r²SCAN is typically 20 to 30% too narrow, by our tests."], "structure": {"cell": {"a": 4.643, "b": 8.49, "c": 8.692}, "sites": [["As", "4a", 0.1156, 0.0326, 0.284], ["As", "4a", 0.1221, 0.6528, 0.902], ["O", "4a", 0.0492, 0.0049, 0.4748], ["O", "4a", 0.0965, 0.3161, 0.5408], ["O", "4a", 0.1392, 0.1088, 0.7538], ["O", "4a", 0.1755, 0.52, 0.3306], ["O", "4a", 0.2109, 0.2233, 0.2525]], "relaxed_in": "r²SCAN", "starting_structure": "a measured one from the Crystallography Open Database"}, "values": {"trapping_energy_eV": 0.0}, "ground_state": {"method": "r²SCAN", "program": "our DFT code", "energy_above_hull_meV_per_atom": 0, "magnetic_order": "none"}, "notes_on_the_results": {"notes": ["The supercell has 84 atoms, and its images lie 9.7 Å apart. In that cell, at one mean-value k-point, away from Γ, VASP relaxed three starting distortions with PBEsol, and then with r²SCAN the two lowest that stayed localised and the likeliest that didn't. In r²SCAN, at that k-point, the undistorted cell's lowest empty orbital is 58% on O and 42% on As, counting only what lies within spheres about the atoms, which would miss much of it if it is s-like.", "No self-trapped electron was found. Held on a single As (one with 6 O neighbours), it costs 0.40 eV more than a free electron at the conduction-band bottom, and is on the verge of spreading out. So the trapping energy is given as 0. A large polaron, wider than the cell, isn't ruled out."]}, "run_times": {"this_property": ["Our DFT code, r²SCAN single point (28 atoms, 45 k-points): 20 s on 4 vCPUs (Intel Xeon).", "Our DFT code, r²SCAN DFPT Γ-point phonons, permittivity and Born charges with their ground state (28 atoms, 54 k-points, further k-points of its own for the field's response): 2.8 min on 16 vCPUs (AMD EPYC).", "pydefect, finite-size charge corrections, 5 runs: 3 to 4 s each on 4 vCPUs (AMD EPYC), summing to 16 s."]}}